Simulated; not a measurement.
{"formula": "Tl2PaBr6", "space_group": "P2_1/c", "property": "lattice thermal conductivity", "of": {"temperature_K": 600}, "method": {"name": "the phonons' Boltzmann equation with three-phonon, four-phonon and isotope scattering but none by spins, and wave-like tunnelling between branches, on forces from r²SCAN+rVV10", "program": "The DFT code, phono3py 4.13 and FourPhonon 1.3, with our own scripts for the force constants", "known_error": "In our tests near 300 K, some in PBEsol, crystals that were too anharmonic for this method or had imaginary modes came out at 0.3 to 4 times the measured value."}, "notes": ["The crystal is taken as perfectly ordered, and any mixing of its elements on one kind of site, as in a solid solution, would usually lower the conductivity, and greatly if their masses differ widely.", "The forces are those of the ferromagnetic state that was calculated, at 0 K. Heat that the spins carry is left out, and so is their scattering of phonons. That scattering would lower the lattice's part, above all where the spins are disordered. In our test at 300 K, MnF₂, MnO and MnTe, and NiO and Fe₂O₃ with a U, came out at 0.7 to 1.4 times their measured conductivities, but Cr₂O₃ at 3.4 times.", "An element's sites are numbered in the order in which the structure lists them.", "Pa is taken as one isotope, and the defects that radioactive decay leaves in a real crystal, which lower its conductivity, are left out.", "Wavevectors q are in the reciprocal axes of the conventional cell.", "The vibrations are calculated without spin–orbit coupling, which can shift them with such heavy atoms.", "The remaining notes are on the crystal's structure and ground state.", "Few compounds of Pa have been made, so a missing competing phase is likelier than usual.", "A partly filled 5f shell has several states in r²SCAN, and a calculation can end in one that is up to 0.1 eV per atom above the lowest, with another gap and another ranking of the magnetic orders.", "r²SCAN puts the filled 5f levels of protactinium too high and the empty ones too low, so the real gap may be much wider than r²SCAN's, as it was by 1.5 to 2 eV in our tests of three dioxides.", "With spin–orbit coupling a gap in r²SCAN+rVV10 is usually too narrow, so it needn't be nearer the real one than the gap without.", "r²SCAN+rVV10 can choose the wrong magnetic order, or give one to a crystal that really has none."], "caution": "Some of these results are doubtful; see the notes after them.", "structure": {"cell": {"a": 7.413, "b": 7.971, "c": 12.792, "beta": 124.17}, "sites": [["Tl", "4e", 0.278, 0.0826, 0.7524], ["Pa", "2a", 0, 0, 0], ["Br", "4e", 0.167, 0.0132, 0.2575], ["Br", "4e", 0.2313, 0.7018, 0.0424], ["Br", "4e", 0.3545, 0.1909, 0.0436]], "relaxed_in": "r²SCAN+rVV10", "starting_structure": "a calculated one from the Alexandria database"}, "values": {"conductivity_W_per_m_K": null}, "ground_state": {"method": "r²SCAN+rVV10", "program": "dft", "energy_above_hull_meV_per_atom": 0, "magnetic_order": "ferromagnetic", "kind_of_order_is_decided_in_this_method": false}, "notes_on_the_results": {"notes": ["The conductivity isn't settled, since in displacements as large as thermal motion's at 600 K the cubic forces are 34.4% of the harmonic ones, and we trust force constants of the lattice at rest only up to 30%. The fitted force constants give no imaginary phonon.", "Its phonons' widths are on average 29.5% of their frequencies, counting none as over 100%, where we trust this perturbation theory only up to 8%. Without four-phonon scattering, whose calculated rates are unsure once they are so high, the mean width would be 16.5%. The solution itself came to 0.17 W/(m K), as a mean over directions. That and the figures below may be far off, and count as no values. In our tests, crystals that were too anharmonic mostly came out at 0.4 to 0.9 times their measured conductivities, but CuI at 4 times. The force constants were fitted to the forces in 78 randomly displaced supercells, with Born charges found by perturbation theory with PBEsol+U, on the crystal as relaxed in that, with a U of 4 eV on Pa.", "By direction, the solution came to 0.17 W/(m K) along a, 0.16 along b and 0.18 along c, and its principal values are 0.16, 0.17 and 0.18. The lowest lies along b.", "The heat capacity is 1.19 MJ/(m³ K). In displacements as large as classical thermal motion's, the cubic forces are 34% of the harmonic ones. The strongest bonds set that figure, which says little of a loosely held atom. Over all the modes, most of which carry little heat, the phonons' widths are on average 29.5% of their frequencies, and would be 16.5% without four-phonon scattering. Four-phonon collisions make 37% of the scattering of those that carry the heat.", "Half of the heat is carried by phonons below 12 cm⁻¹, and nine tenths below 66, in a spectrum that reaches 203 and whose widest gap runs from 93 to 150. Half is carried by free paths of over 2.9 nm, in modes that hold 0.60% of the heat capacity. Half is carried by phonons that are faster than 0.90 km/s, and half by those that live longer than 2.7 ps. These medians follow whichever modes still carry the heat, so more scattering can raise them.", "By frequency, in steps of 20 cm⁻¹ from zero, the shares of the heat are 76, 11, 3, 1, 1, 0, 0, 1, 0 and 7%. By branch, counted from the lowest at each wavevector, the first 6 carry 29, 25, 22, 3, 2 and 1%, and the other 48 together 18%.", "These are the 8 modes with the largest shares of the heat on this mesh of 405 wavevectors, each with its number of equivalent wavevectors, its frequency, speed and lifetime, and their joint share: branch 3 at q = (0, 1/9, 0), ×2, 7 cm⁻¹, 1.6 km/s, 13 ps, 3.2%; branch 3 at q = (1/9, 0, −1/5), ×2, 12 cm⁻¹, 2.0 km/s, 5.7 ps, 2.9%; branch 3 at q = (0, 0, 1/5), ×2, 12 cm⁻¹, 1.9 km/s, 5.0 ps, 2.5%; branch 1 at q = (0, 1/9, 1/5), ×4, 5 cm⁻¹, 1.1 km/s, 9.7 ps, 2.5%; branch 3 at q = (0, 1/9, 1/5), ×4, 16 cm⁻¹, 1.8 km/s, 3.5 ps, 2.4%; branch 3 at q = (1/9, 1/9, −1/5), ×4, 14 cm⁻¹, 1.9 km/s, 2.8 ps, 2.1%; branch 2 at q = (0, 1/9, 0), ×2, 6 cm⁻¹, 1.2 km/s, 14 ps, 2.1%; branch 1 at q = (1/9, 0, −1/5), ×2, 5 cm⁻¹, 1.1 km/s, 14 ps, 2.1%. The modes nearest Γ also stand for the longer waves that the mesh misses, so their shares, and those of the lowest frequencies, depend on the mesh. The four-phonon rates are sampled at random, so the lifetime and share of a mode that is scattered mostly that way can be far off.", "It would be 18% higher without four-phonon scattering, the same with one isotope of each element, and the same by relaxation times. Tunnelling between modes gives 72% of it, or 0.12 W/(m K), which is left out of the shares of the heat above. Our own correction for the longest sound waves, which phono3py's mesh samples poorly, gives 4% of the conductivity. In grains of 100 nm, whose walls scatter every phonon, it is 0.17 W/(m K), or 100% as much. That includes 0.12 W/(m K) of tunnelling, which was calculated again with the walls' scattering added to the modes' widths. Of the heat in those grains, tunnelling aside, half is carried below 13 cm⁻¹ and nine tenths below 74, and the lowest three branches carry 74%. With tunnelling, the conductivity within such a grain is 0.17 W/(m K) along a, 0.16 along b and 0.17 along c. Tunnelling isn't calculated again for the mean values without four-phonon scattering and with one isotope of each element, but is held at 0.12 W/(m K).", "By the fitted force constants, the lowest optical mode at Γ is 22 cm⁻¹, with 51% of its kinetic energy on Tl, 30% on Br (12% on Br2 and 11% on Br3) and 19% on Pa; and the lowest mode of the waves that double the cell, at q = (1/2, 0, 0), is 12 cm⁻¹, with 45% of its kinetic energy on Tl, 36% on Br (20% on Br1) and 18% on Pa. Under 40 cm⁻¹ the fit can be off by tens of cm⁻¹, and can hide a weak instability. A mode can be low because its atoms are heavy, so these shares needn't show which atom is held most loosely.", "At 600 K its phonons are strongly damped. Heat then also shifts their frequencies, which is left out, and can change the value by a third or more.", "A separate calculation of its harmonic spectrum, by frozen waves, found no imaginary mode at its own wavevectors.", "The remaining notes are on the crystal's structure and ground state.", "The ground state's moments on protactinium are the spins alone, without the orbital moments that spin–orbit coupling brings. The real moments on protactinium, and their order, may be quite different, or they may vanish.", "The magnetic order is undecided, since the lowest states are too close to rank with confidence. The spins lie 7.4 Å or more apart and hardly couple, so they would be paramagnetic at all but the lowest temperatures.", "The gap depends on the order: in r²SCAN+rVV10 and on the same k-points, another state, with opposed spins and no net moment, has a gap that is 0.06 eV wider."]}, "run_times": {"this_property": ["Drawing of randomly displaced supercells: 1 s on 4 vCPUs (AMD EPYC).", "r²SCAN+rVV10 single point, 82 runs (spin-polarised): from 27 s (54 atoms, 4 k-points) to 3.8 min (90 atoms, 4 k-points) on 16 vCPUs, summing to 1.8 h.", "PBEsol+U single point, 4 runs (18 atoms, spin-polarised): from 19 s (12 k-points, light settings) to 60 s (18 k-points) on 4 vCPUs (Intel Xeon), summing to 2.5 min.", "PBEsol+U search for the lowest filling of the orbitals, 2 runs (18 atoms, 4 k-points, spin-polarised, light settings): 22 to 61 s each on 4 vCPUs (Intel Xeon).", "PBEsol+U relaxation, 2 runs (18 atoms, spin-polarised): 63 s (60 k-points, 2 steps) and 3.8 min (18 k-points, 15 steps) on 16 vCPUs.", "PBEsol+U single point with band energies, 2 runs (18 atoms, 60 k-points, spin-polarised): 27 s (bands at 10 k-points) and 63 s (bands at 51 k-points) on 16 vCPUs (Intel Xeon).", "PBEsol+U DFPT permittivity and Born charges with their ground state (18 atoms, 18 k-points, 144-point k-mesh for the field's response in a reduced basis, spin-polarised): 4.2 min on 16 vCPUs (Intel Xeon).", "phono3py and FourPhonon, phonon Boltzmann transport with three-phonon scattering and randomly sampled four-phonon processes, after a fit of force constants to given forces (18 atoms, 405 three-phonon q-points): 4.7 min on 16 vCPUs (AMD EPYC).", "Together these used 34 vCPU-hours."]}}